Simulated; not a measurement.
{"formula": "Y2Ru4IrB4", "space_group": "Fmmm", "property": "surface energy and work function", "of": {"face": "(0 0 1)", "terminations": ["Ru2Ir, with 2 B at 1.52 Å beneath it as cut", "2 B, with Y at 0.10 Å beneath it as cut"]}, "method": {"name": "r²SCAN on a slab", "program": "dft", "known_error": "In our r²SCAN tests, work functions were 0.2 eV too low on average and up to 0.7 (37 faces of 16 crystals), and five elements' mean surface energies within 21% of measurement; compounds' are untested."}, "notes": ["The surface stress is rough: in our test on one face of a metal, it went from 0.8 to 1.9 N/m with the mesh and the thickness.", "The cut breaks 15.3 Ru–B (2.20 Å), 15.3 Y–Ru (3.18 Å), 7.7 Ir–B (2.18 Å), 7.7 Ru–Ru (2.88 Å), 7.7 Y–Ir (3.19 Å) and 3.8 Y–Y (3.23 Å) bonds per nm², for the two new faces together.", "The slab's two sides differ, so its energy and stress are their means, and any pair of numbers is in the order of the terminations.", "The slab is bare and stoichiometric. A learned potential (PET-OMat) chose its cut and starting positions, from which r²SCAN relaxed it, with its middle held. A reconstruction may have been missed, and no other thickness was tried.", "The values leave out spin–orbit coupling."], "values": {"mean_surface_energy_J_per_m2": 2.5, "work_function_eV": [4.5, 3.42], "mean_tensile_surface_stress_averaged_over_directions_N_per_m": 2.9, "outer_atoms_move_out_from_slab_middle_A": [{"Ru": -0.16, "Ir": -0.14}, {"B": -0.34}]}, "structure": {"cell": {"a": 5.492, "b": 9.496, "c": 11.534}, "sites": [["Y", "8i", 0, 0, 0.3599], ["Ru", "8e", 0.25, 0.25, 0], ["Ru", "8f", 0.25, 0.25, 0.25], ["Ir", "4a", 0, 0, 0], ["B", "16m", 0, 0.1651, 0.1316]], "relaxed_in": "r²SCAN", "starting_structure": "a calculated one from the Open Quantum Materials Database", "slab": {"atoms": 22, "thickness_A": 11.5, "surface_cell": {"a": 5.49, "b": 5.49, "gamma": 60.1}}}, "ground_state": {"method": "r²SCAN", "program": "dft", "energy_above_hull_meV_per_atom": 13, "magnetic_order": "none"}, "notes_on_the_results": {"notes": ["Relaxing forms new B–B bonds of 1.89 Å."]}, "run_times": {"this_property": ["The learned potential PET-OMat, first guess at the structure, which DFT may not use (11 atoms): 7 s on 4 vCPUs (Intel Xeon).", "The learned potential PET-OMat, screening and relaxations of candidate slabs, 3 runs (at most 112 atoms): from 50 s (1 face) to 5.2 min (14 faces) on 16 vCPUs, summing to 7.2 min.", "r²SCAN relaxation in a fixed cell, 5 runs (cell with vacuum): from 18 s (22 atoms, 49 k-points, 5 steps) to 3.5 min (33 atoms, 42 k-points, 8 steps) on 16 vCPUs, summing to 8.4 min.", "r²SCAN single point, 10 runs: from 29 s (11 atoms, 1,400 k-points) to 2.1 min (33 atoms, 90 k-points, cell with vacuum) on 16 vCPUs, summing to 11 min.", "Together these used 7.0 vCPU-hours.", "These runs were for 5 cuts of its faces together."]}}